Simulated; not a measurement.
{"formula": "Ba4BiS2", "space_group": "Cmcm", "property": "orbital make-up of the electronic states", "method": {"name": "r²SCAN+rVV10, with Löwdin's projections of the states", "program": "our DFT code", "known_error": "In our tests on 61 crystals, our DFT code and VASP agreed within 0.05 eV on a centre and 1 point on a share nine times in ten, but another choice of orbitals often changes a share by 10 to 60% of itself, and typically moves a centre by 0.1 eV, or by 0.3 for an early metal's d and 0.7 for a metal's p."}, "notes": ["Our DFT code projects the states on free atoms' orbitals, made orthogonal by Löwdin's method, and our own script averages over energy, so counts and shares are approximate.", "A shell's centre is the mean energy of the middle 80% of its filled states, over all its element's atoms, and its marks are the means around their 10% and 90% points. Its count includes its share of the bonds, so a formally empty shell has one too.", "Energies are from the Fermi level, and states are counted down to −17 eV. A shell may have gaps between its marks, so its centre is a mean and needn't be a level. Weight in a distant band can pull a mark far out, and the centre too.", "Densities of states are of both spins, and are converged to about 5%, except beside narrow peaks and in dips. Those at the Fermi level are averaged over about 0.1 eV, so beside a steep edge they take in its tail.", "The rest of the states lies in shells that aren't named, such as most elements' outer s, or in no orbital, as between the atoms. Most metals' empty p shells aren't projected on, so their neighbours' counts and shares take in part of that weight.", "The empty d shell of Ba is projected on for the shares, and not for the counts.", "The d shell of Ba is wide enough to take in part of the neighbours' states, so its weight at the Fermi level can be too high.", "These states are calculated without spin–orbit coupling, which would split Ba 5p and Bi 6p.", "The remaining notes are on the crystal's structure and ground state.", "r²SCAN+rVV10 can give a metal moments that are too large, or that the real one lacks, and can choose the wrong order."], "caution": "The crystal's structure or ground state is in some doubt; see the notes after the results.", "structure": {"cell": {"a": 4.741, "b": 14.951, "c": 15.361}, "sites": [["Ba", "4a", 0, 0, 0], ["Ba", "4c", 0, 0.4409, 0.25], ["Ba", "8f", 0, 0.2672, 0.6195], ["Bi", "4c", 0, 0.1144, 0.25], ["S", "8f", 0, 0.3673, 0.056]], "relaxed_in": "r²SCAN+rVV10", "starting_structure": "a calculated one from the Alexandria database"}, "values": {"filled_shells": {"Ba 5p": {"electrons_per_atom": 6.0, "centre_eV": -14.35, "lower_mark_eV": -14.9, "upper_mark_eV": -13.7}, "Bi 6s": {"electrons_per_atom": 1.8, "centre_eV": -10.2, "lower_mark_eV": -10.7, "upper_mark_eV": -10.1}, "Bi 6p": {"electrons_per_atom": 4.9, "centre_eV": -1.73, "lower_mark_eV": -2.3, "upper_mark_eV": -1.1}, "S 3p": {"electrons_per_atom": 5.5, "centre_eV": -3.62, "lower_mark_eV": -4.1, "upper_mark_eV": -3.3}}, "states_at_the_fermi_level_per_eV_per_atom": 0.087, "mean_states_per_eV_per_atom_in_ranges_from_the_fermi_level": {"−1.5 to 0 eV": 0.18, "−0.3 to 0 eV": 0.37, "0 to 0.3 eV": 0.13, "0 to 1.5 eV": 0.59}, "shares_at_the_fermi_level_percent": {"Ba 5d": 72, "Bi 6p": 5, "S 3p": 3, "the rest": 20}, "states_at_the_fermi_level_per_eV_per_atom_of_its_element": {"Ba 5d": 0.11, "Bi 6s": 0.002, "Bi 6p": 0.027, "S 3p": 0.01}}, "ground_state": {"method": "r²SCAN+rVV10", "program": "our DFT code", "energy_above_hull_meV_per_atom": 53, "magnetic_order": "ferromagnetic", "kind_of_order_is_decided_in_this_method": false}, "notes_on_the_results": {"notes": ["Within 1.5 eV of the Fermi level the density of states, per eV and atom and averaged over about 0.1 eV, is highest (0.89) at the upper end of that range. Within 1.5 eV of the Fermi level it is lowest (0.008) at −0.65 eV.", "The remaining notes are on the crystal's structure and ground state.", "The magnetic order is undecided, since a rougher run with opposed spins, which are slight within the atomic spheres, ended near or below parallel spins and wasn't followed up.", "The ground state's bands, in r²SCAN+rVV10, touch or overlap only slightly, and that functional can close a real gap.", "Spin–orbit coupling takes the ground state's density of states at the Fermi level from 0.09 to 0.06 per eV per atom."]}, "run_times": {"this_property": ["Our DFT code, r²SCAN+rVV10 single point with density of states, 2 runs (14 atoms, 192 k-points, 1,125-point k-mesh for the density of states, spin-polarised): 3.1 to 3.9 min each on 16 vCPUs (AMD EPYC).", "Of these, the runs added for the analysis of the shells (methods run: r²SCAN+rVV10) used 62 vCPU-minutes.", "Of these, the runs added for the analysis of the Fermi level (methods run: r²SCAN+rVV10) used 50 vCPU-minutes.", "A calculation may also rest on runs that weren't added for it."]}}